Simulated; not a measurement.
{"formula": "Cu2HfIn", "space_group": "Fm-3m", "property": "vacancy", "of": {"defect": "In vacancy", "ends_as": "Cu on In's site beside a vacancy of Cu", "charge": 0}, "method": {"name": "r²SCAN supercell, relaxed in a fixed cell", "program": "dft", "known_error": "In 25 pure metals the vacancy's energy was 0.3 eV from the measured one on average and up to 1.1 eV off; no alloy or metallic compound was checked, and of magnetic compounds only two oxides, whose O vacancies were 0.3 and 0.9 eV too high."}, "notes": ["It is in a supercell of 64 atoms that repeats every 11.0 Å.", "In the compound the chemical potential of In is at most its element's, and wherever it is lower, the vacancy costs less by as much.", "The values leave out spin–orbit coupling."], "structure": {"cell": {"a": 6.349}, "sites": [["Cu", "8c", 0.25, 0.25, 0.25], ["Hf", "4a", 0, 0, 0], ["In", "4b", 0.5, 0.5, 0.5]], "relaxed_in": "r²SCAN", "starting_structure": "a calculated one from the Materials Project"}, "values": {"formation_energy_with_its_atom_put_in_its_element_eV": 0.99, "the_same_with_no_atom_moved_eV": 2.79, "element_as": "tetragonal In (space group I4/mmm)", "change_of_net_moment_muB": 0.0}, "ground_state": {"method": "r²SCAN", "program": "dft", "energy_above_hull_meV_per_atom": 0, "magnetic_order": "none"}, "notes_on_the_results": {"notes": ["Relaxing moves the nearest atoms: 8 Cu by 0.08 to 2.71 Å inwards; 6 Hf by 0.07 Å inwards on average. One Cu atom moves into the empty site and leaves its own, so the defect is an antisite beside a vacancy of Cu. The distances that shorten by 0.4 Å or more, to under 3.6 Å, are 3 Cu–Cu from 4.49 to 2.63 Å, 1 Cu–Cu from 5.50 to 2.63 Å, 3 Cu–Cu from 3.17 to 2.66 Å and 3 Cu–Hf from 5.26 to 3.12 Å.", "A learned potential (PET-OMat) gave DFT its first guess. It also pushed the atoms around this vacancy to look for other minima, and the lowest that it reached in that way led DFT to the form that counts. Such a search can miss a still lower one. Also relaxed: the same site from the undistorted crystal, 1.28 eV higher (its largest move is Cu's 0.42 Å and its shortest new contact is Cu–Cu at 2.69 Å). That comparison is only on the relaxation's coarser k-points."]}, "run_times": {"this_property": ["The learned potential PET-OMat, relaxations of a supercell with a vacancy (63 atoms, 1 defect position): 32 s on 16 vCPUs (AMD EPYC).", "r²SCAN relaxation in a fixed cell, 3 runs (3×3×3 k-mesh): from 29 s (63 atoms, 7 steps) to 55 s (63 atoms, 3 steps) on 16 vCPUs (AMD EPYC), summing to 2.2 min.", "r²SCAN single point, 6 runs (63 atoms): from 16 s (3×3×3 k-mesh) to 2.0 min (6×6×6 k-mesh) on 16 vCPUs (AMD EPYC), summing to 5.8 min.", "r²SCAN single point, 2 runs (4 atoms): 4 s (432 k-points) and 8 s (3,456 k-points) on 4 vCPUs (AMD EPYC).", "Together these used 2.3 vCPU-hours.", "Its runs, timed or not, include those on the perfect crystal, but not any shared ones behind its element's energy."]}}